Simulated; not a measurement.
{"formula": "Cs2TiBr6", "space_group": "Fm-3m", "property": "effective masses", "method": {"name": "r²SCAN+rVV10 without spin–orbit coupling or phonons, as the bare bands' conductivity masses, averaged over each edge's carriers at 300 K", "program": "The DFT code and BoltzTraP2 26.3.1"}, "notes": ["The distance to the next band is the least at one k-point, among the states within 0.1 eV of the edge.", "Spin–orbit coupling splits a degenerate valence top, and in our tests on nine cubic crystals made the holes' density-of-states mass 1.8 times lighter.", "The remaining notes are on the crystal's structure and ground state.", "The gap of a halide in r²SCAN+rVV10 is typically 25 to 35% too narrow, by our tests."], "caution": "Some of these results are doubtful; see the notes after them.", "structure": {"cell": {"a": 10.618}, "sites": [["Cs", "8c", 0.25, 0.25, 0.25], ["Ti", "4a", 0, 0, 0], ["Br", "24e", 0.2372, 0, 0]], "relaxed_in": "r²SCAN+rVV10", "starting_structure": "a calculated one, made by putting other elements into a structure from the Materials Project or the Crystallography Open Database and relaxing it with the learned potential PET-OMat"}, "values": {"electron_mass_mₑ": 3.1, "electron_density_of_states_mass_mₑ": 6.9, "effective_density_of_conduction_states_at_300_K_per_cm3": 4.6e+20, "conduction_bottom_at": "X", "distance_to_the_next_conduction_band_eV": 0.0, "hole_mass_mₑ": 1.7, "hole_density_of_states_mass_mₑ": 6.2, "effective_density_of_valence_states_at_300_K_per_cm3": 3.9e+20, "valence_top_at": "Γ", "distance_to_the_next_valence_band_eV": 0.0}, "ground_state": {"method": "r²SCAN+rVV10", "program": "dft", "energy_above_hull_meV_per_atom": 0, "magnetic_order": "none"}, "notes_on_the_results": {"notes": ["Three bands meet at the valence top, to within 5 meV."], "on_the_method": {"known_error": "We have no test on bands as narrow as its electrons', whose masses depend strongly on the functional, and whose real carriers often hop as small polarons, while in our tests the holes' masses of nine semiconductors were 13% off HSE06's."}}, "run_times": {"this_property": ["r²SCAN+rVV10 single point with band energies (9 atoms, 3×3×3 k-mesh, bands at 16 k-points): 5 s on 4 vCPUs (AMD EPYC).", "r²SCAN+rVV10 single point with band energies, 4 runs (9 atoms, 3×3×3 k-mesh): from 6 s (bands at 84 k-points) to 13 s (bands at 320 k-points) on 16 vCPUs (AMD EPYC), summing to 36 s.", "BoltzTraP2, band interpolation and Boltzmann transport (9 atoms, 9 bands, 211 irreducible k-points): 6 s on 4 vCPUs (Intel Xeon).", "Together these used 10 vCPU-minutes."]}}